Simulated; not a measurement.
{"formula": "Ca2InOsO6", "space_group": "P2_1/c", "property": "Bader charges", "method": {"name": "r²SCAN, with Bader's analysis of the density", "program": "our DFT code", "known_error": "In our tests on over 100 crystals, our DFT code's and VASP's mean charges of an element differed by 0.01 e in the median, and by about 0.3 e at most, in perchlorates, where our DFT code's match a calculation with all the electrons."}, "notes": ["A Bader charge is not an oxidation state: in a salt it's usually smaller, and in an alloy it also counts how the atoms share the space.", "Our own script averages the atoms' charges, and gives any maximum of the density on a bond between two like atoms of a non-metal or metalloid to those atoms.", "The values leave out spin–orbit coupling.", "The remaining notes are on the crystal's structure and ground state.", "With spin–orbit coupling a gap in r²SCAN is usually too narrow, so it needn't be nearer the real one than the gap without.", "The magnetic orders were compared without spin–orbit coupling, which is strong on Os, and can change which is lowest.", "r²SCAN can choose the wrong magnetic order, or give one to a crystal that really has none."], "caution": "The crystal's structure or ground state is in some doubt; see the notes after the results.", "values": {"mean_charges_e": {"Ca": 1.6, "In": 1.98, "Os": 2.34, "O": -1.25}, "mean_basin_volumes_Å3": {"Ca": 11.5, "In": 11.3, "Os": 10.7, "O": 12.9}}, "structure": {"cell": {"a": 5.476, "b": 5.691, "c": 9.564, "beta": 124.81}, "sites": [["Ca", "4e", 0.2646, 0.0584, 0.7487], ["In", "2a", 0, 0, 0], ["Os", "2d", 0.5, 0, 0.5], ["O", "4e", 0.1559, 0.0402, 0.2623], ["O", "4e", 0.2607, 0.6887, 0.0523], ["O", "4e", 0.376, 0.2128, 0.0588]], "relaxed_in": "r²SCAN", "starting_structure": "a calculated one from the Materials Project"}, "ground_state": {"method": "r²SCAN", "program": "our DFT code", "energy_above_hull_meV_per_atom": 0, "magnetic_order": "antiferromagnetic"}, "notes_on_the_results": {"notes": ["The remaining notes are on the crystal's structure and ground state.", "The ground state's band edges weren't searched for again with spin–orbit coupling, so its gap with that may be too wide.", "Without a U, the gap in r²SCAN of a compound with moments on an open d shell can be several times too narrow."]}, "run_times": {"this_property": ["Our DFT code, r²SCAN single point with Bader charges (40 atoms, 96 k-points, spin-polarised): 74 s on 16 vCPUs (AMD EPYC)."]}}